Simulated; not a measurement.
{"formula": "Ca2PdAuAl4", "space_group": "Amm2", "property": "surface energy and work function", "of": {"face": "(0 0 1)", "terminations": ["Ca, with 2 Al at 0.96 Å and Pd at 1.60 Å beneath it as cut", "Ca, with 2 Al at 1.00 Å and Au at 1.64 Å beneath it as cut"]}, "method": {"name": "r²SCAN on a slab", "program": "dft", "known_error": "In our r²SCAN tests, work functions were 0.2 eV too low on average and up to 0.7 (37 faces of 16 crystals), and five elements' mean surface energies within 21% of measurement; compounds' are untested."}, "notes": ["The surface stress is rough: in our test on one face of a metal, it went from 0.8 to 1.9 N/m with the mesh and the thickness.", "The cut breaks 26.0 Ca–Al (3.39 to 3.44 Å), 3.3 Ca–Au (2.93 Å) and 3.3 Ca–Pd (2.89 Å) bonds per nm², for the two new faces together.", "The slab's two sides differ, so its energy and stress are their means, and any pair of numbers is in the order of the terminations.", "The slab is bare and stoichiometric. A learned potential (PET-OMat) chose its cut and starting positions, from which r²SCAN relaxed it, with its middle held. A reconstruction may have been missed, and no other thickness was tried.", "The values leave out spin–orbit coupling."], "values": {"mean_surface_energy_J_per_m2": 0.9, "work_function_eV": [2.66, 2.62], "mean_tensile_surface_stress_averaged_over_directions_N_per_m": 0.2, "outer_atoms_move_out_from_slab_middle_A": [{"Ca": -0.05}, {"Ca": -0.1}]}, "structure": {"cell": {"a": 7.216, "b": 4.262, "c": 10.458}, "sites": [["Ca", "2a", 0, 0, 0], ["Ca", "2b", 0.5, 0, 0.1233], ["Pd", "2a", 0, 0, 0.2766], ["Au", "2b", 0.5, 0, 0.8429], ["Al", "4c", 0.1896, 0, 0.7152], ["Al", "4c", 0.3021, 0, 0.4048]], "relaxed_in": "r²SCAN", "starting_structure": "a calculated one from the Open Quantum Materials Database", "slab": {"atoms": 24, "thickness_A": 15.7, "surface_cell": {"a": 4.26, "b": 7.22, "gamma": 90.0}}}, "ground_state": {"method": "r²SCAN", "program": "dft", "energy_above_hull_meV_per_atom": 23, "magnetic_order": "none"}, "run_times": {"this_property": ["The learned potential PET-OMat, first guess at the structure, which DFT may not use (8 atoms): 7 s on 4 vCPUs (AMD EPYC).", "The learned potential PET-OMat, screening and relaxations of candidate slabs, 3 runs (at most 112 atoms): from 19 s (1 face) to 2.9 min (14 faces) on 16 vCPUs, summing to 3.7 min.", "r²SCAN relaxation in a fixed cell, 5 runs (cell with vacuum): from 18 s (24 atoms, 45 k-points, 5 steps) to 1.9 min (32 atoms, 35 k-points, 6 steps) on 16 vCPUs, summing to 4.8 min.", "r²SCAN single point, 10 runs: from 15 s (8 atoms, 1,521 k-points) to 2.1 min (32 atoms, 70 k-points, cell with vacuum) on 16 vCPUs, summing to 9.3 min.", "Together these used 4.8 vCPU-hours.", "These runs were for 5 cuts of its faces together."]}}